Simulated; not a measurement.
{"formula": "KNaThCl6", "space_group": "P-31c", "property": "refractive index and optical absorption", "method": {"name": "r²SCAN+rVV10 by independent particles, moved to HSE06's gap, without excitons, local fields, phonons or spin–orbit coupling", "program": "dft", "known_error": "In our tests on 54 crystals with direct gaps over 1.2 eV, it missed the refractive index measured below the gap by 3% on average, while Abbe numbers were about a quarter too high, and absorption near the edge was often only half the measured."}, "notes": ["The onsets rest on HSE06's gap, which is too narrow in such halides, and leave out excitons, which lower a real edge and so take back part of that error. In our tests on five, that gap lay from 1.5 eV under the measured edge of absorption to 0.3 above it.", "Coordinates of k are in the reciprocal axes of the conventional cell.", "The remaining notes are on the crystal's structure and ground state.", "The gap of a halide in r²SCAN+rVV10 is typically 25 to 35% too narrow, by our tests."], "caution": "Some of these results are doubtful; see the notes after them.", "structure": {"cell": {"a": 7.111, "c": 12.913}, "sites": [["K", "2b", 0, 0, 0], ["Na", "2c", "1/3", "2/3", 0.25], ["Th", "2d", "2/3", "1/3", 0.25], ["Cl", "12i", 0.0089, 0.3679, 0.6321]], "relaxed_in": "r²SCAN+rVV10", "starting_structure": "a calculated one from the Alexandria database"}, "values": {"refractive_index_at_long_wavelengths": 1.62, "electronic_permittivity": 2.63, "refractive_index_at_589_nm": 1.64, "refractive_index_at_589_nm_by_polarisation": {"across c": 1.65, "along c": 1.63}, "birefringence_at_long_wavelengths": 0.012, "birefringence_at_589_nm": 0.013, "abbe_number": 46, "onset_of_direct_absorption_at_1_per_μm_eV": 6.79, "onset_above_band_gap_eV": 0.03, "onset_of_direct_absorption_at_10_per_μm_eV": 6.94, "direct_absorption_at_589_nm_per_μm": 0, "efficiency_of_an_ideal_solar_cell_0.5_μm_thick_by_direct_absorption_percent": 0.0}, "ground_state": {"method": "r²SCAN+rVV10", "program": "dft", "energy_above_hull_meV_per_atom": 47, "magnetic_order": "none"}, "notes_on_the_results": {"notes": ["Every transition is moved up by 1.42 eV, which makes the least direct gap 6.77 eV, as in HSE06. That is also its band gap, to within 0.02 eV.", "The transition across r²SCAN+rVV10's least direct gap, at a point near k = (0.67, −0.33, 0.42), is forbidden or nearly so: its Kane energy 2|p|²/m is under 0.01 eV. The first transition at that point whose mean Kane energy is 1 eV or more lies 0.21 eV higher.", "Some polarisation reaches 1 per μm at 6.78 eV, and at 6.91 eV all of them do, a spread of 0.13 eV. By axis, it is first reached at 6.78 eV across c and 6.91 eV along c. In between, the strongest absorption falls back to 0.79 per μm, at 6.86 eV.", "Up to 14 eV, the mean ε₂, smoothed by 0.1 eV, has peaks of 2.1 at 7.2 eV, 4.5 at 8.1 eV, 3.0 at 9.0 eV and 3.8 at 10.6 eV.", "Spin–orbit coupling, which is left out, narrows the least direct gap by 0.06 eV, and may move the onsets by as much."]}, "run_times": {"this_property": ["HSE06 single point with band energies (18 atoms, 12 k-points, bands at 5 k-points): 36 s on 16 vCPUs (Intel Xeon).", "r²SCAN+rVV10 single point with independent-particle optics (18 atoms, 48 k-points, 194 bands, k·p interpolation between the k-points): 88 s on 4 vCPUs (Intel Xeon).", "r²SCAN+rVV10 single point with independent-particle optics (18 atoms, 48 k-points, 1 k-point for the optics, 78 empty bands): 53 s on 4 vCPUs (Intel Xeon).", "Together these used 19 vCPU-minutes."]}}